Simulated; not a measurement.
{"formula": "Cu9SbAs2S12", "space_group": "I-42m", "property": "quasiparticle band gap", "method": {"name": "G₀W₀ from HSE06 with the DFT code's correction for the incomplete basis, without phonons or spin–orbit coupling", "program": "The DFT code, with the basis correction from", "known_error": "In our tests on 40 compounds of Cu, G₀W₀ from HSE06 with the basis correction and the self-energy's diagonal alone missed 27 measured band gaps by 0.2 eV on average (by 5% in the median) and by 0.9 at worst, and was too wide in 20 and too narrow in 7. It lay from 0.15 eV above to 0.96 eV above the 13 measured optical gaps, which excitons can lower, and differed from them by 14% in the median. Spin–orbit coupling was included in 1 of those tests."}, "notes": ["Whether the gap is direct is left open, since the calculated cell is nearly 3 copies of a smaller one, whose bands it folds together.", "Spin–orbit coupling on Sb can narrow the gap by tenths of an eV or more where its p or d states form a band edge, above all a degenerate one.", "The remaining notes are on the crystal's structure and ground state.", "r²SCAN puts Cu's and Ag's filled d levels too high, so such a compound's gap is typically 0.6 to 1.1 eV too narrow, and can close."], "structure": {"cell": {"a": 5.295, "c": 31.734}, "sites": [["Cu", "2a", 0, 0, 0], ["Cu", "4d", 0, 0.5, 0.25], ["Cu", "4e", 0, 0, 0.3316], ["Cu", "8h", 0, 0.5, 0.0864], ["Sb", "2b", 0, 0, 0.5], ["As", "4e", 0, 0, 0.1679], ["S", "8i", 0.2394, 0.2394, 0.0452], ["S", "8i", 0.2461, 0.2461, 0.2094], ["S", "8i", 0.2514, 0.2514, 0.3732]], "relaxed_in": "r²SCAN", "starting_structure": "a calculated one from the Materials Project"}, "values": {"band_gap_eV": 0.82, "gap_type": null, "least_direct_gap_eV": null, "numerical_error_eV": 0.25, "quasiparticle_weight_at_valence_top": 0.72, "quasiparticle_weight_at_conduction_bottom": 0.75, "gap_between_the_same_states_in_HSE06_eV": 0.63, "gap_between_the_same_states_with_bare_exchange_eV": 7.1, "band_gap_with_spin_orbit_eV": null}, "ground_state": {"method": "r²SCAN", "program": "dft", "energy_above_hull_meV_per_atom": 22, "band_gap_eV": 0.0, "band_gap_with_spin_orbit_eV": 0.0, "magnetic_order": "none"}, "notes_on_the_results": {"notes": ["On 25 k-points, with the screening and the empty bands cut off at 100 eV, G₀W₀'s gap is an unconverged 0.51 eV between the final edge states. Extrapolating the mesh, from 9 and 25 points, changes that by +0.04 eV. The DFT code's own correction for the incomplete basis, taken from two further runs on that finer mesh, one without it and one with it and with the program's own choice of bands and screening cutoff, changes it by +0.26 eV. An edge lies between the mesh's points, where the correction is interpolated. The numerical error is about ±0.25 eV, mostly from the basis. The basis's share of that error isn't measured for this crystal, but is taken as 40% of the correction, and at least 0.25 eV.", "The compact d levels of Cu converge very slowly with the basis in GW, so where they form a band edge, the gap rests on the DFT code's correction for that basis, and may be off by a few tenths of an eV.", "The gap with spin–orbit coupling isn't given. The coupling's effect is taken from r²SCAN's band edges, and without a hybrid the crystal has hardly any gap.", "As is usual, this G₀W₀ takes only the self-energy's diagonal, and linearises the quasiparticle equation. The weights Z are from the runs without the basis correction.", "The DFT code gives the quasiparticle levels and their correction for the basis, and our own scripts extrapolate them in k-points and interpolate them onto a denser mesh of k-points."]}, "run_times": {"this_property": ["G₀W₀@HSE06 quasiparticle energies with their ground state (24 atoms, 9 k-points, 1,154 bands, 100 eV screening cutoff): 36 s on 16 vCPUs (AMD EPYC).", "G₀W₀@HSE06 quasiparticle energies with their ground state (24 atoms, 25 k-points, 1,154 bands, 100 eV screening cutoff): 2.5 min on 60 vCPUs (Intel Xeon).", "r²SCAN single point with band energies (24 atoms, 128 k-points, bands at 7 k-points): 15 s on 16 vCPUs (Intel Xeon).", "G₀W₀@HSE06 quasiparticle energies without the basis correction, with their ground state (24 atoms, 25 k-points, 1,154 bands, 100 eV screening cutoff): 29 min on 4 vCPUs (Intel Xeon).", "G₀W₀@HSE06 quasiparticle energies with the basis correction, with their ground state (24 atoms, 25 k-points, 725 bands, 100 eV screening cutoff): 24 min on 4 vCPUs (Intel Xeon).", "Together these used 6.3 vCPU-hours."]}}